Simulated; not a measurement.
{"formula": "Ba3Dy4O9", "space_group": "R32", "property": "point defect", "of": {"defect": "Dy vacancy", "site": ["Dy", "6c", 0, 0, 0.1565]}, "method": {"name": "r²SCAN supercell at one k-point, searched from several starting structures in PBEsol, corrected for its size, and set against HSE06's band edges", "program": "VASP 6.6.1, with our DFT code for the band edges and the permittivity, and pydefect 0.10.1 for the correction"}, "notes": ["Only the nearest neighbours are listed, so longer bonds may be left out.", "The remaining notes are on the crystal's structure and ground state.", "A measured crystal that otherwise matches it is reported with a distortion to a lower symmetry, which the calculated one lacks.", "Dy is calculated as trivalent, with its 4f electrons held in the core, so their moment and levels are left out. Its PAW file is pslibrary's, regenerated with an added f projector that was set by agreement with VASP.", "The gap in r²SCAN is usually too narrow, but the 4f levels that are left out, above all Pr's and Tb's, can really lie inside a wide gap, and make the real one narrower still."], "caution": "Some of these results are doubtful; see the notes after them.", "values": {"stable_charges": null, "transition_levels": null, "formation_energy_with_fermi_level_at_valence_band_top_eV": null, "formation_energy_with_fermi_level_in_mid_gap_eV": null}, "structure": {"cell": {"a": 6.094, "c": 25.412}, "sites": [["Ba", "3a", 0, 0, 0], ["Ba", "6c", 0, 0, 0.4171], ["Dy", "6c", 0, 0, 0.1565], ["Dy", "6c", 0, 0, 0.2819], ["O", "9d", 0.5647, 0, 0], ["O", "18f", 0.0138, 0.4445, 0.4439]], "relaxed_in": "r²SCAN", "starting_structure": "a measured one from the Crystallography Open Database"}, "ground_state": {"method": "r²SCAN", "program": "our DFT code", "energy_above_hull_meV_per_atom": 21, "magnetic_order_without_4f_moments": "none"}, "notes_on_the_results": {"notes": ["Charges from +1 to −3 were calculated, in a supercell of 64 atoms whose images lie 11.0 Å apart. There, at one mean-value k-point, away from Γ, VASP relaxed 38 defect structures with PBEsol, and then, with r²SCAN, the best at each charge that the defect held. A relaxation stops, often at its first step in the second functional, once it is predicted to gain under 4 meV more in the first or 8 meV in the second, and that gain is counted. One that runs out of steps may have up to 50 meV left. The size correction (after Kumagai and Oba) uses a static permittivity taken as 20 to 90 by axis. In our DFT code's perturbation theory with r²SCAN a polar vibration is too near zero in frequency to fix the permittivity, and that vibration is taken as real and very soft. Of three sites it is on the one that is lowest at a charge of −3, by 0.14 and 0.14 eV in PBEsol. Its other charges were started only there, and on another site its levels may differ. Of the four sites that Dy has, only three were calculated.", "The band edges are HSE06's, by our DFT code, 4.7 eV apart. Aligned by the mean electrostatic potential, HSE06's valence-band top lies 0.73 eV below r²SCAN's, and its conduction-band bottom 0.20 eV above r²SCAN's, whose gap is 3.78 eV with the supercell's settings. The 4f electrons of Dy are held in the core, so any band edge, level or trapping that they would bring is left out. Unless it is said below, a deep level stays put while those edges move, so its depth changes by that edge's shift.", "The defect's levels aren't settled, since at a charge of +1 the whole cell rearranged. Started from the same rearrangement, the perfect supercell falls by 0.76 eV in PBEsol, so at the search's rough settings the crystal itself isn't stable.", "The study goes on without counting those runs of the defect, so none of the numbers below is settled. As the Fermi level rises through the gap, the defect's charge goes from +1 to −1, then −3. (+1/−1) lies 1.34 eV above the valence-band top and 3.37 eV below the conduction-band bottom. It takes more than one electron at once (negative U), and there the charge 0 lies 0.17 eV higher. (−1/−3) lies 1.55 eV above the valence-band top and 3.17 eV below the conduction-band bottom. It takes more than one electron at once (negative U), and there the charge −2 lies 0.36 eV higher.", "At a charge of −3, one Ba atom nearby moves 1.3 Å towards the site, and then has 6 O at 2.64 to 2.94 Å. At a charge of −1, one O atom nearby moves 1.8 Å, and then has 1 O at 1.52 Å. At a charge of +1, one O atom nearby moves 1.8 Å, and then has 1 O at 1.51 Å, while one other O atom moves 1.8 Å, and 4 atoms have between them formed 2 O–O bonds of 1.51 Å.", "Formation energy, not settled: 1.40 eV with the Fermi level in mid-gap (2.70 eV at the valence-band top and −5.67 eV at the conduction-band bottom), under the conditions of growth that favour the defect most, with a chemical potential, counted from the element at 0 K, of −8.23 eV for Dy, in equilibrium with O₂ gas at 1000 K and 1 bar, solid BaO from the Materials Project and solid BaDy₂O₄ from the Materials Project. Under the conditions that favour it least, it costs 6.54 eV more. Where the energy is below zero, the defect would form until it had moved the Fermi level. These energies put the crystal 21 meV per atom above its competing phases of other formulas, which is within the functional's error, so it is taken as level with them, which narrows the chemical potentials' range or fixes them.", "At a charge of −1 the defect can capture an electron from the conduction-band bottom, which frees 2.81 eV. Its luminescence isn't settled, since its levels aren't, so these numbers are only for information. The atoms then move, by 6.7 amu^½ Å in mass-weighted distance, and give 3.22 eV to phonons, which is more than that, so it gives off no light. Of that relaxation, 0.22 eV is the correction for the cell's size, mostly for the ions' polarisation beyond it. The motion and its forces are only those within the cell. By the forces that set off that motion, the phonons' mean energy is 25 meV, and so the Huang–Rhys factor is 130. The two states' parabolas cross 0.01 eV up, which is the classical barrier to capture without light. Any error in HSE06's gap passes into these energies. This capture is at the level (−1/−2), 1.91 eV above the valence-band top and 2.81 eV below the conduction-band bottom. That isn't among the levels above, since the state at a charge of −2 misses being stable by 0.36 eV where it comes nearest. In that state, with one unpaired electron and 85% of the atoms' spin on two O, one O atom nearby moves 1.6 Å, and then has 1 Dy at 2.26 Å, 1 O at 2.45 Å and 2 Ba at 2.56 to 2.74 Å.", "At a charge of +1 and 0 at least one starting structure didn't settle, or rearranged the whole cell, and is left out. At a charge of −1 or above, the vacancy's holes can bond the anions around it in many ways. So further starting structures brought those anions together, or moved one towards the empty site. The most promising new structures, if any, were also relaxed in r²SCAN, and count where it finds them clearly lower. A still lower one isn't ruled out.", "These further numbers aren't settled. Another state at a charge of +1 isn't counted, since the whole cell rearranged. If it is counted, then by r²SCAN's own states, at +1, 0, −1, −2 and −3, (+1/−3) lies 1.60 eV above the valence-band top. A rearranged cell's energy may include the 0.76 eV that the perfect supercell gains too.", "The remaining notes are on the crystal's structure and ground state.", "The crystal's relaxation began in space group R3 with 16 atoms in the primitive cell, and ended within 0.03 Å of the higher symmetry of space group R32."], "on_the_method": {"known_error": "This sort of defect wasn't checked systematically, but donors' levels deeper than 0.1 eV were 0.4 eV from measured ones on average, and anion vacancies' 0.6 eV; formation energies were 0.5 eV off for Schottky and Frenkel pairs, nearly all in halides, and a like calculation of neutral oxygen vacancies was 0.8 eV off."}}, "run_times": {"this_property": ["Our DFT code, r²SCAN single point (16 atoms, 32 k-points): 12 s on 4 vCPUs (AMD EPYC).", "Our DFT code, r²SCAN single point (16 atoms, 196 k-points): 11 s on 16 vCPUs (AMD EPYC).", "Our DFT code, HSE06 single point with band energies (16 atoms, 25 k-points, bands at 5 k-points): 2.2 min on 16 vCPUs (AMD EPYC).", "Our DFT code, r²SCAN single point with band energies (16 atoms, 81 k-points, bands at 4 k-points): 20 s on 4 vCPUs (AMD EPYC).", "Our DFT code, r²SCAN DFPT Γ-point phonons, permittivity and Born charges with their ground state (16 atoms, 32 k-points, 144-point k-mesh for the field's response in a reduced basis): 8.0 min on 16 vCPUs (AMD EPYC).", "pydefect, finite-size charge corrections, 41 runs: 2 to 3 s each on 4 vCPUs (AMD EPYC), summing to 95 s.", "Its runs, timed or not, include those on the perfect crystal, and any on an element, but not those behind its hull of competing phases."]}}